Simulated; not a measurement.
{"formula": "SrCa2S3", "space_group": "Immm", "property": "refractive index and optical absorption", "method": {"name": "r²SCAN by independent particles, moved to HSE06's gap, without excitons, local fields, phonons or spin–orbit coupling", "program": "dft", "known_error": "In our tests on 54 crystals with direct gaps over 1.2 eV, it missed the refractive index measured below the gap by 3% on average, while Abbe numbers were about a quarter too high, and absorption near the edge was often only half the measured."}, "notes": ["The onsets share the error of HSE06's gap. In our tests on 150 semiconductors to which it gave 1 to 4 eV, HSE06 missed the measured gap by 0.3 eV on average, and was up to about 1 eV too narrow in ionic ones.", "Coordinates of k are in the reciprocal axes of the conventional cell.", "The remaining notes are on the crystal's structure and ground state.", "The gap in r²SCAN is typically 20 to 30% too narrow, by our tests."], "caution": "The crystal's structure or ground state is in some doubt; see the notes after the results.", "structure": {"cell": {"a": 4.104, "b": 5.835, "c": 12.338}, "sites": [["Sr", "2a", 0, 0, 0], ["Ca", "4i", 0, 0, 0.3333], ["S", "2d", 0.5, 0, 0.5], ["S", "4j", 0.5, 0, 0.1744]], "relaxed_in": "r²SCAN", "starting_structure": "a calculated one from the Alexandria database"}, "values": {"refractive_index_at_long_wavelengths": 2.1, "electronic_permittivity": 4.43, "refractive_index_at_589_nm": 2.18, "birefringence_at_long_wavelengths": 0.002, "birefringence_at_589_nm": 0.003, "abbe_number": 19, "onset_of_direct_absorption_at_1_per_μm_eV": 4.07, "onset_above_band_gap_eV": 0.65, "onset_of_direct_absorption_at_10_per_μm_eV": 4.26, "direct_absorption_at_589_nm_per_μm": 0, "efficiency_of_an_ideal_solar_cell_0.5_μm_thick_by_direct_absorption_percent": 0.0}, "ground_state": {"method": "r²SCAN", "program": "dft", "energy_above_hull_meV_per_atom": 18, "magnetic_order": "none"}, "notes_on_the_results": {"notes": ["Every transition is moved up by 0.62 eV, which makes the least direct gap 3.98 eV, as in HSE06. The band gap in HSE06 is 3.42 eV, and without phonons nothing is absorbed between the two.", "The transition across r²SCAN's least direct gap, at a point near k = (0, 0, 0.84), is forbidden or nearly so: its Kane energy 2|p|²/m is under 0.01 eV. The first transition at that point whose mean Kane energy is 1 eV or more lies 0.29 eV higher.", "The polarisations' onsets lie close together: their spread, from where one reaches 1 per μm to where all do, is 0.05 eV.", "Up to 11 eV, the mean ε₂, smoothed by 0.1 eV, has peaks of 7.0 at 7.3 eV and 6.7 at 8.5 eV.", "The remaining notes are on the crystal's structure and ground state.", "Another structure of this formula, one from OQMD in space group P-3m1, lies 6 meV per atom below the crystal."]}, "run_times": {"this_property": ["HSE06 single point with band energies (6 atoms, 72 k-points, bands at 3 k-points): 9 s on 16 vCPUs (AMD EPYC).", "r²SCAN single point with independent-particle optics (6 atoms, 135 k-points, 67 bands, k·p interpolation between the k-points): 35 s on 4 vCPUs (Intel Xeon).", "r²SCAN single point with independent-particle optics (6 atoms, 135 k-points, 1 k-point for the optics, 28 empty bands): 8 s on 4 vCPUs (Intel Xeon).", "Together these used 5.3 vCPU-minutes."]}}